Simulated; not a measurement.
{"formula": "SrYIO6", "space_group": "P-31c", "property": "orbital make-up of the electronic states", "method": {"name": "r²SCAN, with Löwdin's projections of the states", "program": "our DFT code", "known_error": "In our tests on 61 crystals, our DFT code and VASP agreed within 0.05 eV on a centre and 1 point on a share nine times in ten, but another choice of orbitals often changes a share by 10 to 60% of itself, and typically moves a centre by 0.1 eV, or by 0.3 for an early metal's d and 0.7 for a metal's p."}, "notes": ["Our DFT code projects the states on free atoms' orbitals, made orthogonal by Löwdin's method, and our own script averages over energy, so counts and shares are approximate.", "A shell's centre is the mean energy of the middle 80% of its filled states, over all its element's atoms, and its marks are the means around their 10% and 90% points. Its count includes its share of the bonds, so a formally empty shell has one too.", "What a shell has below the lowest energy that is counted, as in the 2s bands of N, O and F, is left out, so its count can be short.", "Energies are from the valence-band top, and states are counted down to −12 eV. A shell may have gaps between its marks, so its centre is a mean and needn't be a level. Weight in a distant band can pull a mark far out, and the centre too.", "The shares of the highest filled and the lowest empty state are means over any states that are degenerate with them. Those within 0.3 eV can differ, since a flatter band nearby can outweigh that state.", "The empty d shell of Sr is projected on for the shares, and not for the counts.", "The d shells of Sr and Y are wide enough to take in part of the neighbours' states, so their weight in the filled states can be too high.", "These states are calculated without spin–orbit coupling, which would split I 5p.", "The remaining notes are on the crystal's structure and ground state.", "The gap in r²SCAN is typically 20 to 30% too narrow, by our tests."], "caution": "Some of these results are doubtful; see the notes after them.", "values": {"filled_shells": {"Y 4d": {"electrons_per_atom": 1.1, "centre_eV": -2.4, "lower_mark_eV": -5.6, "upper_mark_eV": -0.6}, "I 5p": {"electrons_per_atom": 1.4, "centre_eV": -5.62, "lower_mark_eV": -5.7, "upper_mark_eV": -5.5}, "O 2p": {"electrons_per_atom": 5.0, "centre_eV": -1.84, "lower_mark_eV": -5.0, "upper_mark_eV": -0.3}}, "shares_within_0.3_eV_of_the_valence_band_top_percent": {"O 2p": 96, "Y 4d": 1, "Sr 4d": 1, "the rest": 1}, "shares_within_0.3_eV_of_the_conduction_band_bottom_percent": {"O 2p": 40, "Y 4d": 9, "the rest": 51}, "shares_of_the_highest_filled_state_percent": {"O 2p": 98, "the rest": 1}, "shares_of_the_lowest_empty_state_percent": {"O 2p": 35, "Y 4d": 8, "the rest": 57}}, "structure": {"cell": {"a": 5.61, "c": 10.104}, "sites": [["Sr", "2b", 0, 0, 0], ["Y", "2c", "1/3", "2/3", 0.25], ["I", "2d", "2/3", "1/3", 0.25], ["O", "12i", 0.0503, 0.3965, 0.6443]], "relaxed_in": "r²SCAN", "starting_structure": "a calculated one from the Alexandria database"}, "ground_state": {"method": "r²SCAN", "program": "our DFT code", "energy_above_hull_meV_per_atom": 21, "magnetic_order": "none"}, "notes_on_the_results": {"notes": ["The rest of the states lies in shells that aren't named, such as most elements' outer s, or in no orbital, as between the atoms. At the conduction-band bottom it is so large that the named shells are a poor description. Most metals' empty p shells aren't projected on, so their neighbours' counts and shares take in part of that weight."]}, "run_times": {"this_property": ["Our DFT code, r²SCAN single point with density of states, 2 runs (18 atoms, 75 k-points, 864-point k-mesh for the density of states): 15 to 27 s each on 16 vCPUs.", "Of these, the runs added for the analysis of the shells (methods run: r²SCAN) used 7.2 vCPU-minutes.", "Of these, the runs added for the analysis of the band edges (methods run: r²SCAN) used 4.0 vCPU-minutes.", "A calculation may also rest on runs that weren't added for it."]}}